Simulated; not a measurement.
{"formula": "TiNbSn", "space_group": "P6_3/mmc", "property": "optical response and colour of a metal", "method": {"name": "r²SCAN", "program": "dft", "known_error": "In our tests on 21 metals, its reflectance near 633 nm missed the measured one by 4 percentage points in the median, but by 19 to 28 in copper, TiN and AuAl₂, and in an earlier test by 38 in VN."}, "notes": ["The spectrum is that of independent particles, without local fields or spin–orbit coupling. The free electrons' damping isn't calculated, but taken as 0.1 eV. The transitions between bands are smeared by 0.1 eV, and their lifetimes, which would smooth peaks and dips, are left out.", "A reflectance is a flat surface's at normal incidence, and the colour is that of its mirror reflection in daylight. They and ε are means over polarisations. The film is free-standing and has that mean ε, and the sunlight is AM1.5G. The sphere is far smaller than the wavelength, and a value for a range is a mean over photon energy.", "The lowest plasmon is taken as the first energy at which ε₁ rises through zero with an ε₂ under 2, or under 5 if that zero is sharp. The strongest peak of energy loss can lie far higher. Over 8 eV ε₁ often grazes zero, so the plasmon can be many eV wide, and another zero could have counted. Its energy hasn't been tested against measurement."], "values": {"unscreened_plasma_energy_of_free_electrons_eV": 3.73, "least_unscreened_plasma_energy_over_polarisations_eV": 3.16, "polarisation_of_plasmon_and_onset": "along c", "lowest_plasmon_eV": 17.96, "interband_onset_eV": null, "reflectance_percent": {"450 nm": 52, "550 nm": 52, "633 nm": 55, "650 nm": 56}, "permittivity_at_633_nm": {"ε1": 0.23, "ε2": 23}, "interband_ε2": {"0.5 eV": 38, "0.75 eV": 37, "1 eV": 36, "1.25 eV": 31, "1.5 eV": 29, "2 eV": 22, "3 eV": 13, "5 eV": 11}, "colour_CIELAB": {"L*": 78, "a*": 0, "b*": 1, "C*": 1}, "sunlight_absorbed_by_an_opaque_piece_percent": 43, "daylight_through_a_10_nm_film_percent": 21, "width_of_hyperbolic_range_eV": 0.0, "absorption_of_a_small_sphere_in_water_um2_per_um3": {"400 to 700 nm": 14, "700 to 1350 nm": 4.4}, "mean_interband_ε2_from_800_to_2500_nm": 34}, "structure": {"cell": {"a": 4.756, "c": 5.635}, "sites": [["Ti", "2c", "1/3", "2/3", 0.25], ["Nb", "2a", 0, 0, 0], ["Sn", "2d", "1/3", "2/3", 0.75]], "relaxed_in": "r²SCAN", "starting_structure": "a guess, made by putting other elements into another crystal's structure, and relaxing or resizing it with learned potentials"}, "ground_state": {"method": "r²SCAN", "program": "dft", "energy_above_hull_meV_per_atom": 14, "magnetic_order": "none"}, "notes_on_the_results": {"notes": ["The free electrons' plasma energy is 3.73 eV (3.2 across c and 4.7 along c). The plasmon is given for light polarised along c, where the crystal conducts best. That polarisation's ε₁ first rises through zero at 1.51 eV, but with an ε₂ of 22 that is too damped to count as a plasmon. The lowest zero that is sharp, or has little loss, is the plasmon at 17.96 eV.", "Up to 8 eV, the mean ε₂ of the transitions between bands has a local peak of 14 at 4.5 eV. For light polarised along c, the ε₂ of the transitions between bands is already over 1 at 0.3 eV, the lowest energy that is looked at, so no onset is given. A clear window, in which it stays under 1 just above the plasmon, is looked for only where the plasmon lies under 5 eV.", "At 633 nm, depending on the polarisation, it reflects 57% across c and 52% along c, a contrast of 6 points by the unrounded values.", "Between 0.5 and 5 eV, a small sphere of it in water absorbs with its most prominent peak at 3.96 eV, where its cross-section for each volume is 37 μm² per μm³ and ε is −1.1 + 10i for the polarisation that absorbs most. By 5 eV that cross-section has risen further, to 46. The sphere's plasmon needs ε₁ near −3.5 and a small ε₂.", "From 1.74 eV to 2.83 eV, ε₁ is negative for one polarisation and positive for another, and that is the widest of several such stretches. But to count as hyperbolic it has to be larger in size than ε₂ in both, and no such range is 0.05 eV wide. Within that stretch it comes nearest at 2.50 eV, where ε is −1.9 + 19i across c and 2.1 + 21i along c."]}, "run_times": {"this_property": ["r²SCAN single point with independent-particle optics (6 atoms, 648 k-points, 93 bands, k·p interpolation between the k-points): 41 s on 4 vCPUs (AMD EPYC)."]}}